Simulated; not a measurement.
{"formula": "Sc5Fe2Au", "space_group": "I4/mcm", "property": "orbital make-up of the electronic states", "method": {"name": "r²SCAN, with Löwdin's projections of the states", "program": "our DFT code", "known_error": "In our tests on 61 crystals, our DFT code and VASP agreed within 0.05 eV on a centre and 1 point on a share nine times in ten, but another choice of orbitals often changes a share by 10 to 60% of itself, and typically moves a centre by 0.1 eV, or by 0.3 for an early metal's d and 0.7 for a metal's p."}, "notes": ["Our DFT code projects the states on free atoms' orbitals, made orthogonal by Löwdin's method, and our own script averages over energy, so counts and shares are approximate.", "A shell's centre is the mean energy of the middle 80% of its filled states, over all its element's atoms, and its marks are the means around their 10% and 90% points. Its count includes its share of the bonds, so a formally empty shell has one too.", "Energies are from the Fermi level, and states are counted down to −12 eV, or −17 for Sc 3d. A shell may have gaps between its marks, so its centre is a mean and needn't be a level. Weight in a distant band can pull a mark far out, and the centre too.", "Densities of states are of both spins, and are converged to about 5%, except beside narrow peaks and in dips. Those at the Fermi level are averaged over about 0.1 eV, so beside a steep edge they take in its tail.", "The rest of the states lies in shells that aren't named, such as most elements' outer s, or in no orbital, as between the atoms. Most metals' empty p shells aren't projected on, so their neighbours' counts and shares take in part of that weight.", "The d shell of Sc is wide enough to take in part of the neighbours' states, so its weight in the filled states and at the Fermi level can be too high.", "These states are calculated without spin–orbit coupling, which would split Au 5d.", "The remaining notes are on the crystal's structure and ground state.", "r²SCAN puts the magnetic metals Cr, Fe and Co too low in energy beside many of their compounds, so one that has been made can seem unstable, most of all where that element is among its competing phases.", "r²SCAN can give a metal moments that are too large, or that the real one lacks, and can choose the wrong order."], "values": {"filled_shells": {"Sc 3d": {"electrons_per_atom": 1.9, "centre_eV": -1.54, "lower_mark_eV": -4.1, "upper_mark_eV": -0.3}, "Fe 3d": {"electrons_per_atom": 6.9, "centre_eV": -2.35, "lower_mark_eV": -3.6, "upper_mark_eV": -0.9}, "Au 5d": {"electrons_per_atom": 9.5, "centre_eV": -5.26, "lower_mark_eV": -5.4, "upper_mark_eV": -5.0}}, "states_at_the_fermi_level_per_eV_per_atom": 0.69, "mean_states_per_eV_per_atom_in_ranges_from_the_fermi_level": {"−1.5 to 0 eV": 0.9, "−0.3 to 0 eV": 0.75, "0 to 0.3 eV": 0.89, "0 to 1.5 eV": 1.27}, "shares_at_the_fermi_level_percent": {"Sc 3d": 61, "Fe 3d": 15, "Au 5d": 1, "the rest": 23}, "states_at_the_fermi_level_per_eV_per_atom_of_its_element": {"Sc 3d": 0.68, "Fe 3d": 0.41, "Au 5d": 0.036}}, "structure": {"cell": {"a": 6.868, "c": 13.468}, "sites": [["Sc", "4c", 0, 0, 0], ["Sc", "16l", 0.1743, 0.6743, 0.1427], ["Fe", "8h", 0.3847, 0.8847, 0], ["Au", "4a", 0, 0, 0.25]], "relaxed_in": "r²SCAN", "starting_structure": "a guess, made by putting other elements into a known structure and scaling its cell"}, "ground_state": {"method": "r²SCAN", "program": "our DFT code", "energy_above_hull_meV_per_atom": 89, "magnetic_order": "ferromagnetic"}, "notes_on_the_results": {"notes": ["Within 1.5 eV of the Fermi level the density of states, per eV and atom and averaged over about 0.1 eV, is highest (1.64) at the upper end of that range. Within 1.5 eV of the Fermi level it is lowest (0.65) at −0.90 eV."]}, "run_times": {"this_property": ["Our DFT code, r²SCAN single point with density of states (16 atoms, 6×6×6 k-mesh, 11×11×11 k-mesh for the density of states, spin-polarised): 2.9 min on 16 vCPUs (Intel Xeon)."]}}